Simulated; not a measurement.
{"formula": "NiPdAu2", "space_group": "P4/mmm", "property": "Mössbauer parameters", "of": {"nucleus": "197Au"}, "method": {"name": "r²SCAN", "program": "dft", "known_error": "Those of linear gold(I) were 11 to 38% too small, and those of square-planar gold(III) up to 1.9 mm/s off, most of all where the measured one is near zero. These runs use the DFT code's usual PAW data, as the ground state did."}, "notes": ["The hyperfine field rests on the calculated magnetic order, leaves out its orbital and dipolar parts, which can be as large, and isn't given as a value. It has hardly been tested at this nucleus, and may be several times off.", "Spin–orbit coupling is left out, which can move the gradients at and beside Au. In our tests it moved some heavy elements' by next to nothing, and Bi's in Bi₂Se₃ by over half.", "The gradients are those of the magnetic state, whose order, uneven filling of the orbitals or slight distortion can give a site a gradient or an asymmetry that the structure's symmetry forbids.", "The remaining notes are on the crystal's structure and ground state.", "r²SCAN can give a metal moments that are too large, or that the real one lacks, and can choose the wrong order."], "structure": {"cell": {"a": 2.9, "c": 7.204}, "sites": [["Ni", "1a", 0, 0, 0], ["Pd", "1b", 0, 0, 0.5], ["Au", "2h", 0.5, 0.5, 0.231]], "relaxed_in": "r²SCAN", "starting_structure": "a calculated one from the Alexandria database"}, "values": {"sites": {"Au": {"isomer_shift_mm_per_s": null, "quadrupole_splitting_mm_per_s": -0.21, "Vzz_1e21_V_per_m2": -1.83, "asymmetry": 0.62, "Vzz_axis": "at right angles to c (towards a neighbouring Au)", "contact_hyperfine_field_T": null}}}, "ground_state": {"method": "r²SCAN", "program": "dft", "energy_above_hull_meV_per_atom": 85, "magnetic_order": "antiferromagnetic"}, "notes_on_the_results": {"notes": ["The parameters are for atoms at rest. Velocities are for the γ ray of 77.3 keV. The splitting has the sign of eQVzz, for the ground level's tabulated quadrupole moment Q of +547 mb (Stone, IAEA, INDC(NDS)-0833, 2021).", "At Au the isomer shift comes out as +1.47 mm/s.", "At Au the calculation gives a contact hyperfine field of zero.", "By Löwdin's projections in the DFT code, Au's d orbitals hold 9.71 electrons, and dxy + dx²−y² − (dxz + dyz)/2 − dz² is 0.00, with z along the axis of Vzz. These counts move charge from anions to cations, so they compare only between sites with like neighbours, and to about 0.03 electron. A positive imbalance makes Vzz more positive, but uneven p orbitals, which aren't counted, often outweigh it.", "The isomer shift is against a source in Pt, from the density at the nucleus by a straight line that is fitted to the measured shifts of 12 sites. It misses those by nearly a fifth of their range, so the shift isn't given as a value."]}, "run_times": {"this_property": ["r²SCAN single point with electric field gradients (8 atoms, 3,200 k-points, spin-polarised): 2.3 min on 16 vCPUs (Intel Xeon).", "r²SCAN single point with electric field gradients on a coarser k-mesh as a check (8 atoms, 1,584 k-points, spin-polarised): 42 s on 16 vCPUs (Intel Xeon).", "r²SCAN single point (8 atoms, 1,728 k-points, spin-polarised): 2.6 min on 16 vCPUs (Intel Xeon).", "Together these used 91 vCPU-minutes."]}}